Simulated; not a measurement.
{"material": "amorphous Hf₅₉La₃₂Sr₉ oxide", "nominal_atomic_percent": {"Hf": 21.45, "La": 11.64, "O": 63.64, "Sr": 3.27}, "how_its_cells_were_made": "The learned potential PET-MAD-S 1.6 cooled 6 melts of about 103 atoms (starting temperature 4400 to 4500 K) at 97 to 300 K/ps, with its pressure corrected to DFT's, to 45% of their starting temperature, and then to 300 K in a few ps. VASP, in r²SCAN+rVV10 without spin, then relaxed each glass's atoms and volume at 0 K. Springs kept the hot anions from pairing. So fast a quench leaves more disorder than a real glass has, and the composition may really crystallise or unmix.", "cell": "Number 3 of 6. One cell's values scatter about the glass's.", "atoms_in_the_cell": {"Hf": 22, "La": 12, "O": 66, "Sr": 4}, "structure": {"method": "A learned potential's quench, last relaxed in r²SCAN+rVV10 by our DFT code.", "cubic_cell_side_angstrom": 11.519, "positions_angstrom": {"Hf": [[10.55, 0.61, 8.16], [6.36, 3.33, 0.69], [5.35, 7.35, 9.3], [2.13, 2.72, 3.16], [1.19, 2.9, 8.83], [5.73, 7.25, 1.12], [5.09, 3.75, 8.3], [3.95, 1.31, 11.17], [6.5, 11.37, 8.97], [0.37, 5.93, 11.37], [2.5, 8.28, 0.17], [0.62, 0.78, 11.15], [4.42, 9.15, 3.39], [2.62, 3.86, 6.08], [9.01, 10.76, 10.9], [7.78, 2.93, 3.52], [10.61, 0.29, 2.66], [2.24, 11.21, 2.06], [8.14, 5.89, 6.87], [8.58, 6.13, 3.79], [2.6, 7.66, 6.25], [11.18, 5.67, 7.96]], "La": [[5.25, 1.12, 5.83], [10.56, 3.38, 5.29], [6.15, 8.91, 6.37], [3.29, 4.54, 0.13], [11.36, 8.9, 8.77], [1.73, 11.29, 5.67], [10.68, 8.21, 5.48], [8.28, 2.9, 8.87], [8.72, 6.64, 10.13], [3.35, 10.07, 8.75], [5.08, 5.37, 3.98], [1.5, 6.19, 3.2]], "O": [[5.39, 5.17, 0.79], [1.69, 9.07, 10.13], [4.65, 0.27, 9.69], [5.83, 9.08, 1.93], [4.37, 8.07, 11.03], [6.94, 7.1, 8.01], [1.71, 9.41, 7.06], [10.05, 5.51, 5.92], [4.08, 7.07, 2.44], [7.08, 10.9, 10.9], [0.92, 1.17, 7.6], [4.69, 5.48, 9.23], [4.67, 3.78, 6.21], [2.48, 11.36, 11.41], [2.91, 2.18, 4.93], [7.84, 3.87, 10.95], [6.86, 11.09, 6.96], [6.11, 3.68, 2.78], [9.72, 7.36, 7.65], [9.61, 1.88, 6.95], [10.36, 10.25, 3.91], [6.91, 4.43, 7.74], [5.73, 9.5, 8.76], [7.1, 6.58, 2.57], [1.46, 8.09, 4.59], [0.96, 4.53, 1.2], [3.07, 9.43, 1.74], [6.72, 7.24, 10.88], [3.73, 11.26, 6.76], [7.0, 1.35, 4.39], [3.04, 3.3, 8.05], [5.84, 10.2, 4.38], [11.16, 6.84, 9.69], [7.95, 2.32, 1.65], [6.14, 1.89, 8.23], [10.33, 7.08, 3.5], [9.2, 10.98, 1.35], [9.99, 6.07, 0.49], [2.34, 6.38, 10.97], [3.26, 4.31, 2.81], [0.54, 4.58, 9.67], [8.06, 7.41, 5.36], [0.43, 10.7, 1.35], [4.36, 7.97, 5.05], [5.47, 1.48, 0.9], [9.64, 1.63, 3.83], [11.17, 1.63, 1.07], [10.5, 10.5, 7.02], [8.63, 0.4, 9.14], [7.5, 4.8, 5.03], [0.88, 7.47, 1.2], [9.34, 4.91, 8.4], [4.86, 3.07, 10.5], [1.04, 3.97, 4.32], [0.7, 3.99, 7.07], [11.01, 11.03, 10.01], [0.88, 6.96, 7.09], [2.91, 1.61, 1.65], [9.35, 4.3, 3.26], [3.98, 7.89, 7.77], [2.86, 5.72, 5.43], [11.03, 2.02, 9.72], [9.43, 8.9, 10.67], [0.98, 0.86, 3.43], [3.2, 10.8, 3.83], [2.1, 2.22, 10.53]], "Sr": [[6.79, 11.34, 2.04], [10.33, 8.61, 1.64], [8.71, 11.47, 5.44], [9.9, 3.63, 0.94]]}}, "density": {"method": "The volume that VASP's r²SCAN+rVV10 gave after the learned potential's quench.", "known_error": "It was 4% from the measured density (root mean square) in 45 oxide glasses and dense films.", "g_per_cm3": 7.6}, "thermal_conductivity": {"method": "Calculated by the harmonic theory of Allen and Feldman, in r²SCAN+rVV10 without spin, by our plane-wave PAW DFT code. That relaxed the cell's atoms again at its volume, to 0.003 eV/Å, and found its force constants by perturbation theory, at 500 eV and Γ. They were interpolated to 4×4×4 wavevectors, with the long-ranged forces of the Born charges. A mode's diffusivity sums its couplings to the others by the heat flux, and we gave that sum's delta function a Gaussian's standard deviation of 0.9 meV, which is four spacings of the lower half of the modes. The modes have Bose–Einstein statistics, and the structure is frozen at every temperature. Anharmonicity, the long free paths of sound waves, any electrons' heat and a film's interfaces are left out.", "known_error": "It usually reads low, and it failed its check on films. For about 55 bulk oxide glasses at room temperature, it gave a median 0.8 of the measured value, and 0.65 to 1.1 for eight in ten. About a quarter of those were measured as diffusivities, which we multiplied by our own heat capacities. For 19 oxide and nitride films the median was 0.8 too, but that range was 0.5 to 1.6, and it predicted the changes between one laboratory's films no better than assuming none. In–Zn and In–Ga–Zn oxides read 0.45 to 0.75, and no oxide of Hf or Zr could be checked. Other temperatures are nearly unchecked, and the cold values can be much lower still, as Si₃N₄'s was at 100 K.", "at_300_k_w_per_m_k": 0.728, "along_x_y_and_z_at_300_k_w_per_m_k": [0.723, 0.698, 0.764], "by_temperature_w_per_m_k": {"100 K": 0.397, "150 K": 0.528, "200 K": 0.62, "250 K": 0.684, "300 K": 0.728, "400 K": 0.782, "500 K": 0.81, "600 K": 0.828}}, "dielectric_response": {"method": "Perturbation theory in r²SCAN+rVV10 by our DFT code, on a shifted 2×2×2 mesh, with the ions' part from the harmonic modes at Γ. One soft mode can dominate that part in a cell.", "known_error": "These weren't themselves checked against measurements. In 356 oxide cells both constants were a median 2% above those of a method in VASP, whose static constant erred by about 25% against measured oxides. That one was 1.6 to 1.8 times too high for five of nine films with much La or Zr, and only 0.4 to 0.6 of the four highest measured constants, those of Nb₂O₅, SrTa₂O₆, LaLuO₃ and a bismuth borate.", "electronic_dielectric_constant": 4.05, "static_dielectric_constant": 20.8, "mean_born_charges_e": {"Hf": 4.7, "La": 4.11, "O": -2.47, "Sr": 2.58}}, "notes_on_the_results": {"remarks": ["1 of the 6 melts showed Bragg peaks at first, and ended amorphous only when cooled again, faster."]}, "run_times": ["r²SCAN+rVV10 relaxation, perturbation theory with a field and Allen–Feldman sums in our DFT code (104 atoms): 1,002 s on 16 vCPUs (AMD EPYC)."]}